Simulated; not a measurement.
{"formula": "WMo5Rh6", "space_group": "Cmmm", "property": "plasma frequency and Fermi velocity", "method": {"name": "r²SCAN", "program": "The DFT code and BoltzTraP2 26.3.1", "known_error": "In our tests on 28 metals, its plasma frequencies missed the measured ones by 13% in the median and were mostly too high, most of all in the magnets Fe and FeSn, at 1.7 and 2.6 times the measured."}, "notes": ["BoltzTraP2 interpolated the bands from 3753 irreducible k-points. The sums over the Fermi surface are at 300 K, without spin–orbit coupling. The plasma frequency is Drude's, unscreened. All electrons are taken to have one mean free path λ, which isn't calculated. Correlations that make electrons heavier are left out."], "structure": {"cell": {"a": 3.859, "b": 11.579, "c": 7.794}, "sites": [["W", "2a", 0, 0, 0], ["Mo", "2d", 0, 0, 0.5], ["Mo", "4i", 0, 0.3327, 0], ["Mo", "4j", 0, 0.3335, 0.5], ["Rh", "4l", 0, 0.5, 0.2489], ["Rh", "8n", 0, 0.1665, 0.2496]], "relaxed_in": "r²SCAN", "starting_structure": "a calculated one from the Alexandria database"}, "values": {"plasma_frequency_eV": 6.88, "rms_fermi_velocity_1e5_m_per_s": 7.32, "resistivity_times_mean_free_path_1e-16_ohm_m2": 8.03, "lowest_plasma_frequency_eV": 6.71, "highest_plasma_frequency_eV": 7.18, "resistivity_times_mean_free_path_along_best_axis_1e-16_ohm_m2": 7.46, "resistivity_times_mean_free_path_along_worst_axis_1e-16_ohm_m2": 8.38}, "ground_state": {"method": "r²SCAN", "program": "dft", "energy_above_hull_meV_per_atom": 16, "magnetic_order": "none"}, "notes_on_the_results": {"notes": ["The plasma frequency is 7.18 eV along a, 6.74 along b and 6.71 along c, with a root mean square of 6.88. On their own k-mesh, these sums have 0.49 states per eV and atom at the Fermi level.", "The resistivity times λ is 7.46 × 10⁻¹⁶ Ω m² along a, 8.30 along c and 8.38 along b, with a harmonic mean of 8.03."]}, "run_times": {"this_property": ["r²SCAN single point with band energies, 14 runs (12 atoms, 240 k-points): from 8 s (bands at 81 k-points) to 44 s (bands at 750 k-points) on 16 vCPUs, summing to 5.2 min.", "BoltzTraP2, band interpolation and Boltzmann transport, 4 runs (12 atoms, 11 bands): from 7 s (81 irreducible k-points) to 19 s (1,367 irreducible k-points) on 4 vCPUs (Intel Xeon), summing to 46 s.", "BoltzTraP2, band interpolation and Boltzmann transport (12 atoms, 11 bands, 3,753 irreducible k-points): 64 s on 32 vCPUs (AMD EPYC).", "Together these used 2.0 vCPU-hours."]}}